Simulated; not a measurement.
{"formula": "TlC3H2S", "space_group": "P-1", "property": "relaxed structure and formation energy", "method": {"name": "r²SCAN", "program": "our DFT code", "known_error": "On compounds other than oxides and halides in our tests, it missed measured formation enthalpies by 0.06 eV per atom and volumes by 1.6% on average. Its competing phases and elements may have used any of our builds. Put on one zero, their energies agreed within 0.13 meV per atom in nine of ten, but about one magnetic run in fifty ended in another state."}, "notes": ["The values with spin–orbit coupling rest on a further run, with no atom moved. All the others leave it out. In our tests on six compounds, our DFT code and VASP differed by 0.01 eV per atom on average in the coupling's effect on the formation energy.", "The hull is built from a list of measured and predicted phases of these elements, in the same method. Most of those were relaxed by a learned potential and then loosely by DFT, which in a few left the potential's cell as it was.", "Without spin–orbit coupling, which lowers free atoms of Tl, Pb, Bi and Po, the cohesive energy is too high.", "The formation energy leaves out zero-point energy, which matters with so much hydrogen.", "An organic compound can lie far above the hull and still keep, since its bonds change only over high barriers.", "A label such as Tl1 counts that element's sites, in the structure's order.", "Our list of phases has no other structure of this formula, so none was compared.", "The gap in r²SCAN is typically 20 to 30% too narrow, by our tests.", "With spin–orbit coupling a gap in r²SCAN is usually too narrow, so it needn't be nearer the real one than the gap without."], "structure": {"cell": {"a": 6.598, "b": 6.981, "c": 9.55, "alpha": 71.03, "beta": 86.77, "gamma": 89.52}, "sites": [["Tl", "2i", 0.0426, 0.1181, 0.1377], ["Tl", "2i", 0.4995, 0.384, 0.8578], ["C", "2i", 0.0182, 0.5187, 0.3473], ["C", "2i", 0.1168, 0.3611, 0.6], ["C", "2i", 0.1346, 0.3789, 0.4507], ["C", "2i", 0.3637, 0.8625, 0.5953], ["C", "2i", 0.3782, 0.8824, 0.4457], ["C", "2i", 0.4849, 0.9793, 0.6534], ["H", "2i", 0.2092, 0.2514, 0.6768], ["H", "2i", 0.2567, 0.7531, 0.6684], ["H", "2i", 0.2825, 0.7879, 0.4059], ["H", "2i", 0.2396, 0.2819, 0.4147], ["S", "2i", 0.0407, 0.5401, 0.1577], ["S", "2i", 0.4614, 0.9589, 0.8425]], "relaxed_in": "r²SCAN", "before_relaxation": {"source": "a measured one from the Crystallography Open Database", "space_group": "P-1", "cell": {"a": 6.552, "b": 6.844, "c": 9.526, "alpha": 71.8, "beta": 85.99, "gamma": 89.22}, "sites": [["Tl", "2i", 0.0132, 0.115, 0.1442], ["Tl", "2i", 0.4572, 0.392, 0.8612], ["C", "2i", 0.0222, 0.5276, 0.3494], ["C", "2i", 0.1188, 0.3572, 0.5958], ["C", "2i", 0.141, 0.3848, 0.4453], ["C", "2i", 0.3455, 0.8847, 0.5953], ["C", "2i", 0.3593, 0.896, 0.4472], ["C", "2i", 0.4863, 0.9887, 0.648], ["H", "2i", 0.2115, 0.2458, 0.6706], ["H", "2i", 0.225, 0.7947, 0.6696], ["H", "2i", 0.2495, 0.8148, 0.4061], ["H", "2i", 0.251, 0.2949, 0.4026], ["S", "2i", 0.0505, 0.5629, 0.157], ["S", "2i", 0.4687, 0.9743, 0.8372]]}}, "values": {"formation_energy_eV_per_atom": -0.046, "energy_above_hull_meV_per_atom": 143, "cohesive_energy_eV_per_atom": 4.7, "band_gap_eV": 1.94, "gap_is_direct": false, "least_direct_gap_eV": 1.98, "density_g_per_cm3": 4.39, "volume_Å3_per_atom": 14.83, "magnetic_order": "none", "formation_energy_with_spin_orbit_eV_per_atom": -0.026, "band_gap_with_spin_orbit_eV": 1.69, "least_direct_gap_with_spin_orbit_eV": 1.69, "dimensions_of_bonding": 3, "is_polar": false, "nearest_neighbours_Å": {"C–H": 1.08, "C–C": 1.39, "C–S": 1.76, "Tl–S": 3.01}, "neighbours": {"Tl1": "4 S at 3.01 to 3.36 Å and 1 Tl at 3.60 Å [TlS₄, with angles of 65 to 162°; 1 more S at 3.98 Å]", "Tl2": "3 S (1 at 3.03, 1 at 3.07 and 1 at 3.10 Å) and 1 Tl at 3.59 Å [TlS₃, with angles of 65, 89 and 104°; 1 more S at 3.60 Å]", "C1 and C6": "2 C at 1.40 Å (117 to 118° apart) and 1 S at 1.76 to 1.77 Å", "C2, C3, C4 and C5": "1 H at 1.08 Å and 2 C at 1.39 to 1.40 Å (C–C–C 121°)", "H1, H2, H3 and H4": "1 C at 1.08 Å", "S1": "1 C at 1.77 Å and 3 Tl (1 at 3.01, 1 at 3.07 and 1 at 3.12 Å)", "S2": "1 C at 1.76 Å and 4 Tl at 3.03 to 3.36 Å"}, "shortest_distances_of_other_pairs_Å": {"Tl–C": 3.59}, "lowest_mixture_of_other_formulas": [{"formula": "CH4", "space_group": "I-43m", "share_of_atoms": 0.357, "formation_energy_eV_per_atom": -0.259, "structure_is_from": "the Materials Project"}, {"formula": "C", "share_of_atoms": 0.357}, {"formula": "Tl4S3", "space_group": "P2_1/c", "share_of_atoms": 0.214, "formation_energy_eV_per_atom": -0.382, "structure_is_from": "the Materials Project"}, {"formula": "Tl2S5", "space_group": "P2_12_12_1", "share_of_atoms": 0.071, "formation_energy_eV_per_atom": -0.201, "structure_is_from": "the Materials Project"}], "energy_above_that_mixture_meV_per_atom": 143}, "measured": ["The calculation began from the structure of COD 2104978 (doi:10.1107/S0108768111030692).", "Measured: volume 14.46 Å³/atom (298 K, diffraction)."], "notes_on_the_results": {"notes": ["DFT reaches this structure both by itself and after a learned potential has taken the relaxation's first steps. No distortion of lower symmetry was looked for, except any that an order of spins or orbitals brings, so the crystal may be unstable against one.", "Through its 4 S, Tl1 shares edges with 2 Tl, and corners with 6 Tl (Tl–S–Tl 76 to 162°). Through its 3 S, Tl2 shares edges with 2 Tl, and corners with 4 Tl (Tl–S–Tl 76 to 103°). That count leaves out C.", "The formation energy is relative to hcp Tl, graphite, H₂ molecules and orthorhombic S₈.", "No moments survive from a start with parallel spins.", "The band gap is indirect, from a point near k = (0.47, 0.18, −0.23) to a point near k = (0.01, 0.46, 0.33). The least direct gap lies at the zone-boundary point k = (0.5, −0.5, 0). Here k is in the reciprocal axes of the conventional cell."]}, "run_times": {"relaxation_and_ground_state": ["The learned potential PET-MAD, first guess at the structure, which DFT may not use (28 atoms): 14 s on 4 vCPUs (Intel Xeon).", "Our DFT code, r²SCAN single point, 2 runs (28 atoms, 24 k-points, spin-polarised): 10 to 11 s each on 16 vCPUs (AMD EPYC).", "Our DFT code, r²SCAN single point (28 atoms, 18 k-points): 12 s on 4 vCPUs (AMD EPYC).", "Our DFT code, r²SCAN relaxation, 4 runs (28 atoms): from 11 s (18 k-points, 5 steps) to 21 s (120 k-points, 2 steps) on 16 vCPUs (AMD EPYC), summing to 64 s.", "Our DFT code, r²SCAN single point with band energies, 3 runs (28 atoms, 24 k-points): from 10 s (bands at 60 k-points) to 17 s (bands at 106 k-points) on 16 vCPUs (AMD EPYC), summing to 40 s.", "Our DFT code, r²SCAN+SOC single point with band energies, 2 runs (28 atoms, 18 k-points): 16 s (bands at 13 k-points) and 24 s (with a search for the band edges over many further k-points) on 16 vCPUs (AMD EPYC).", "Together these used 46 vCPU-minutes."]}}